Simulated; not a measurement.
{"formula": "YTaPt2Sn2", "space_group": "Pmn2_1", "property": "spin–orbit splittings at the band edges", "method": {"name": "r²SCAN with spin–orbit coupling", "program": "dft", "known_error": "In our tests on 11 semiconductors with no atom heavier than tellurium, r²SCAN's split-off energies were typically 5% under the measured ones (in Carrier and Wei, arXiv:cond-mat/0403409), while its gaps are usually too narrow, and its spin splittings have had only one test against measurement (Sakano et al., arXiv:1205.3005)."}, "notes": ["The bands, and so the gap, were made self-consistent with spin–orbit coupling, with no atom moved.", "Coordinates of k are in the reciprocal axes of the conventional cell.", "The remaining notes are on the crystal's structure and ground state.", "In an intermetallic compound, boride, carbide or silicide of a transition metal, the gap in r²SCAN can be too wide as well as too narrow.", "With spin–orbit coupling a gap in r²SCAN is usually too narrow, so it needn't be nearer the real one than the gap without."], "values": {"r²SCAN_gap_without_the_coupling_eV": 0.84, "r²SCAN_gap_with_the_coupling_eV": 0.73, "valence_top_at": "Γ", "conduction_bottom_at": "near k = (0.48, 0, 0)", "valence_spin_splitting_meV": 0, "valence_spin_splitting_coefficient_α_eV_Å": 0.11, "conduction_spin_splitting_meV": 21, "conduction_spin_splitting_coefficient_α_eV_Å": 0.35}, "structure": {"cell": {"a": 4.513, "b": 9.075, "c": 6.421}, "sites": [["Y", "2a", 0, 0.1226, 0], ["Ta", "2a", 0, 0.6216, 0.0079], ["Pt", "2a", 0, 0.391, 0.2704], ["Pt", "2a", 0, 0.8526, 0.2345], ["Sn", "2a", 0, 0.1294, 0.4931], ["Sn", "2a", 0, 0.6254, 0.5202]], "relaxed_in": "r²SCAN", "starting_structure": "a calculated one from the Open Quantum Materials Database"}, "ground_state": {"method": "r²SCAN", "program": "dft", "energy_above_hull_meV_per_atom": 0, "magnetic_order": "none"}, "notes_on_the_results": {"notes": ["Without the coupling, neither edge is a threefold level that lies clear of the other bands, so no split-off energy is given.", "Spins at the valence edge: the band's two branches lie within 1 meV of each other. Near Γ they part by 2αk, with a linear coefficient α of 0.11 eV Å along [1 0 0], under 0.05 along [0 1 0], and next to nothing at right angles to both. The spins keep mostly to one axis, along [0 1 0]. Their component along it makes up 90% of their squared length, with each direction of k weighted by its splitting squared. Rashba's pattern makes up 80% of the spins' squared length, with the same weights.", "Spins at the conduction edge: the band's two branches lie 21 meV apart. The edge lies 0.029 Å⁻¹ from the zone-boundary point k = (0.5, 0, 0), where time reversal makes them meet, and 5.6 meV lower than the band there. Near that point they part by 2αk, with a linear coefficient α of 0.35 eV Å along [1 0 0], 0.26 along [0 0 1], and next to nothing at right angles to both. The spins keep mostly to one axis, along [0 1 0]. Their component along it makes up 100% of their squared length, with each direction of k weighted by its splitting squared. But the spin–orbit field that splits the branches keeps less to one axis than the spins do, since they follow it more fully along some axes than along others. The field's share, which is the largest α² over the sum of α² along α's three principal axes, is 64%, and counts as the overall share. Rashba's pattern makes up 50% of the spins' squared length, with the same weights."]}, "run_times": {"this_property": ["r²SCAN+SOC single point with band energies (12 atoms, 60 k-points, with a search for the band edges over many further k-points): 59 s on 16 vCPUs (AMD EPYC)."]}}